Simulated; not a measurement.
{"formula": "Cr3(P2O7)2", "space_group": "P-1", "property": "orbital make-up of the electronic states", "method": {"name": "r²SCAN+U (U = 1 eV on Cr), with Löwdin's projections of the states", "program": "our DFT code", "known_error": "In our tests on eleven compounds of Cr to Ni, VASP's U, which acts on other orbitals than our DFT code's, gave the d states 1 to 9 points more of the valence edge, in one made the lowest empty state another band's, and moved the d states' centre up by up to 0.4 eV and the anion's p down by up to 0.6 in the five where those were compared, while another choice of orbitals often changes a share by 10 to 60% of itself."}, "notes": ["Our DFT code projects the states on free atoms' orbitals, made orthogonal by Löwdin's method, and our own script averages over energy, so counts and shares are approximate.", "A shell's centre is the mean energy of the middle 80% of its filled states, over all its element's atoms, and its marks are the means around their 10% and 90% points. Its count includes its share of the bonds, so a formally empty shell has one too.", "What a shell has below the lowest energy that is counted, as in the 2s bands of N, O and F, is left out, so its count can be short.", "Energies are from the valence-band top, and states are counted down to −12 eV. A shell may have gaps between its marks, so its centre is a mean and needn't be a level. Weight in a distant band can pull a mark far out, and the centre too.", "The U lowers the filled states of the shell that it acts on and raises the empty ones, so these figures depend on its size.", "The shares of the highest filled and the lowest empty state are means over any states that are degenerate with them. Those within 0.3 eV can differ, since a flatter band nearby can outweigh that state.", "The rest of the states lies in shells that aren't named, such as most elements' outer s, or in no orbital, as between the atoms. Most metals' empty p shells aren't projected on, so their neighbours' counts and shares take in part of that weight.", "The remaining notes are on the crystal's structure and ground state.", "In our tests on oxides, the gap in r²SCAN with a U missed measured ones by 0.5 eV on average, and was about as often too wide as too narrow.", "r²SCAN+U can choose the wrong magnetic order, or give one to a crystal that really has none."], "caution": "The crystal's structure or ground state is in some doubt; see the notes after the results.", "values": {"filled_shells": {"Cr 3d": {"electrons_per_atom": 4.1, "centre_eV": -3.31, "lower_mark_eV": -7.4, "upper_mark_eV": -0.5}, "P 3p": {"electrons_per_atom": 1.0, "centre_eV": -7.61, "lower_mark_eV": -9.4, "upper_mark_eV": -4.2}, "O 2p": {"electrons_per_atom": 4.9, "centre_eV": -5.44, "lower_mark_eV": -8.7, "upper_mark_eV": -3.0}}, "shares_within_0.3_eV_of_the_valence_band_top_percent": {"Cr 3d": 82, "O 2p": 10, "the rest": 8}, "shares_within_0.3_eV_of_the_conduction_band_bottom_percent": {"Cr 3d": 71, "O 2p": 14, "P 3p": 2, "the rest": 13}, "shares_of_the_highest_filled_state_percent": {"Cr 3d": 80, "O 2p": 12, "the rest": 7}, "shares_of_the_lowest_empty_state_percent": {"Cr 3d": 73, "O 2p": 10, "P 3p": 2, "the rest": 15}, "other_spins_edge_below_the_valence_band_top_eV": 1.88, "other_spins_edge_above_the_conduction_band_bottom_eV": 0.83, "top_and_bottom_have_opposite_spins": true}, "structure": {"cell": {"a": 4.726, "b": 7.894, "c": 12.695, "alpha": 89.66, "beta": 89.63, "gamma": 87.74}, "sites": [["Cr", "1a", 0, 0, 0], ["Cr", "1h", 0.5, 0.5, 0.5], ["Cr", "2i", 0.2126, 0.9897, 0.7633], ["Cr", "2i", 0.2663, 0.4911, 0.7306], ["P", "2i", 0.001, 0.7535, 0.5615], ["P", "2i", 0.2601, 0.2625, 0.1563], ["P", "2i", 0.2677, 0.7947, 0.3489], ["P", "2i", 0.474, 0.2506, 0.9373], ["O", "2i", 0.018, 0.7986, 0.2738], ["O", "2i", 0.0234, 0.876, 0.6501], ["O", "2i", 0.0899, 0.4001, 0.2086], ["O", "2i", 0.0942, 0.0965, 0.1399], ["O", "2i", 0.1503, 0.8412, 0.464], ["O", "2i", 0.1795, 0.5877, 0.5838], ["O", "2i", 0.2257, 0.7962, 0.0329], ["O", "2i", 0.2962, 0.2915, 0.4656], ["O", "2i", 0.3118, 0.0872, 0.9083], ["O", "2i", 0.3135, 0.3249, 0.0384], ["O", "2i", 0.395, 0.6112, 0.3624], ["O", "2i", 0.4415, 0.3824, 0.8543], ["O", "2i", 0.4558, 0.7801, 0.7925], ["O", "2i", 0.4882, 0.9192, 0.3224]], "relaxed_in": "r²SCAN+U (U = 1 eV on Cr)", "starting_structure": "a calculated one from the Materials Project"}, "ground_state": {"method": "r²SCAN+U", "program": "our DFT code", "energy_above_hull_meV_per_atom": 6, "magnetic_order": "ferrimagnetic", "kind_of_order_is_decided_in_this_method": false}, "notes_on_the_results": {"notes": ["The remaining notes are on the crystal's structure and ground state.", "The magnetic order is undecided, since the lowest states are too close to rank with confidence.", "The gap depends on the order: in r²SCAN+U and on the same k-points, another state, with opposed spins and no net moment, has a gap that is 0.09 eV wider.", "The electrons with a U may settle in several states, and this is the lowest that a search found in this cell."]}, "run_times": {"this_property": ["Our DFT code, r²SCAN+U single point with density of states (42 atoms, 72 k-points, 420-point k-mesh for the density of states, spin-polarised): 5.4 min on 16 vCPUs (AMD EPYC)."]}}